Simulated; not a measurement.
{"step": "NH3* → NH2* + H*", "covered_by": "Cl*, 6 in the cell, or 5.6 a nm²", "face": "Rh(211)", "about": "Part of a network of reactions for the thermal atomic layer deposition of Rh on itself. The slab was cut from the crystal at rev-vdW-DF2's lattice (a = 3.811 Å), and is 8.4 Å thick, with its lowest 50% of atoms held. It has (111) terraces three atoms wide, between (100) steps. In rev-vdW-DF2's tests of this slab with Cl, CO and an adatom, a finer k-mesh than the energies' moved an energy of adsorption by up to 0.02 eV (1.3%), a wider cell (where the site was the same) by 0.006 eV (0.4%), and more held layers by 0.03 eV (1.7%), where the percentages are of those energies' mean size. The clean slab has no moment in rev-vdW-DF2, but r²SCAN+rVV10 has a magnetic state that is 2 meV an atom lower, which isn't used.", "method": "Plane-wave PAW DFT in our DFT code. rev-vdW-DF2 made the structures and vibrations, from starts that learned potentials proposed, and r²SCAN+rVV10, optB88-vdW and RPBE are single points on those structures. optB88-vdW is close kin to rev-vdW-DF2, so their agreement shows little. RPBE has no dispersion, so it binds large fragments too weakly, to the slab and to each other. A star marks what is adsorbed. Energies are electronic, with no zero-point energy unless they say so. PET-MAD ran with D3 dispersion. The slab is Rh72, with its lowest 36 atoms held, in a cell of 1.07 nm² by 25 Å, with a dipole correction. Its k-mesh is 2×2 shifted for structures and 3×3 for energies, which are extrapolated from a Gaussian smearing of 0.2 eV. Each energy had a search for lower electronic states. rev-vdW-DF2's also tested for a magnet, and the other methods have spin only where it found one. In a bond or a structure the slab's atoms are marked (s) and the layer's (l), and z is from the slab's highest atom under the layer alone. Atoms count as bonded within 1.22 times the sum of their covalent radii plus 0.1 Å, and hollows of different stacking aren't told apart. Wavenumbers are with the slab held still, so by the reduced mass the stretch of a bond to one of its atoms is too low, by up to about half where that atom is much the lighter. The layer is held still too, so the stretch of a heavy atom's bond to one of its light atoms can be several times too low. The layer's copies are spectators, and whatever the equation names is added to them. Every structure has that same count, which stay whole on the slab but are arranged anew, and its energy is taken against the layer alone, as its own search arranged it, which needn't be the lowest way. What is added can squeeze the spectators into the rest of a small cell, which can cost more than on a wide face at this coverage. Only a metal atom that is added, bare or in a complex, may bond to spectators, and not if one of its ligands is their like. Any other bond to one counts as another species, and so as another step. Whether such a layer would form, or last at a process's temperature, isn't tested here. Each reactant and product is at its lowest found, in a cell of its own with the whole layer.", "the_layer_alone_in_rev-vdW-DF2": {"copies_by_their_bonds": {"Cl to 3 Rh": 3, "Cl to 2 Rh": 3}}, "search": "The learned potential PET-MAD began 18 scans and 40 guesses with the bonds half made, tried tops in 112 further arrangements of the spectators, and refined the lowest. DFT tried 3 of its lowest paths, and a lower one may exist. Moves between sites, of the spectators too, are taken to be faster than the step.", "known_errors": ["Against 15 barriers of small molecules on Ru, Rh, Ir and NiAl, derived from measurements (three are those of functionals that match molecular beams, one of them RPBE), the mean absolute error was 0.41 eV (46% of the mean size) in rev-vdW-DF2, 0.50 (55%) in r²SCAN+rVV10, 0.35 (39%) in optB88-vdW and 0.16 (18%) in RPBE. On average rev-vdW-DF2 put the 7 from the gas 0.56 eV (77%) too low, the 5 splittings on the surface 0.29 eV (31%) too low and the 3 recombinations 0.28 eV (22%) too high. In rev-vdW-DF2, 29 differences between them of over 0.2 eV (0.87 on average) were 58% off, and 86% had the right sign. So rev-vdW-DF2 missed our pass mark (0.2 eV and 25%, with differences under 50% off and 85% right in sign). RPBE met it. Trends between faces are barely tested. No measured case had a halogen, a precursor or a large ligand, or was on Mo or a silicide.", "That check is of clean faces. Among spectators only two values were checked, water's binding among O on Ru and CO's barrier to burning among O on Rh (with 0.44 of a layer, against the measured 0.5), and the mean absolute error was 0.18 eV (20% of the mean size) in rev-vdW-DF2, 0.33 (37%) in r²SCAN+rVV10, 0.18 (21%) in optB88-vdW and 0.27 (30%) in RPBE. These are too few for a pass.", "A lower arrangement may exist. A fragment that is no step's reactant has seldom had such a start.", "Of 161 random states and tops on covered faces, a search twice as long from another seed found one lower by over 0.1 eV for 29 (18%), by 1.12 eV at most, and only a higher one for 25. It found one for 1 of the 2 that had none.", "In 14 random cases with no spin in the narrower cells, VASP's r²SCAN+rVV10 gave the saddles' heights over their two ends within 0.008 eV of this program's on average (1.0% of their mean size), and 0.04 eV at worst."], "outcome": "The top is a saddle that was converged on DFT's forces, with a negative curvature along its mode. DFT relaxations from its two sides gave the structures before and after it. Those could stop at 0.05 eV/Å, so either may be a shelf and no true minimum.", "top_above_the_reactants_eV": {"covered": {"rev-vdW-DF2": 1.66, "r²SCAN+rVV10": 1.68, "optB88-vdW": 1.75, "RPBE": 1.83, "range": "0.17 eV, 10% of their mean size (0.09 eV without RPBE)"}, "clean": {"rev-vdW-DF2": 0.86, "r²SCAN+rVV10": 0.86, "optB88-vdW": 0.91, "RPBE": 0.97}}, "top_above_the_free_molecule_eV": {"covered": {"rev-vdW-DF2": 0.23, "r²SCAN+rVV10": 0.08, "optB88-vdW": 0.31, "RPBE": 1.05, "range": "0.97 eV, 232% of their mean size (0.23 eV without RPBE)", "signs": "agree"}, "clean": {"rev-vdW-DF2": -0.34, "r²SCAN+rVV10": -0.47, "optB88-vdW": -0.29, "RPBE": 0.26}}, "top_above_the_products_eV": {"covered": {"rev-vdW-DF2": 1.03, "r²SCAN+rVV10": 1.12, "optB88-vdW": 1.06, "RPBE": 1.02, "range": "0.10 eV, 9% of their mean size (0.09 eV without RPBE)"}, "clean": {"rev-vdW-DF2": 1.21, "r²SCAN+rVV10": 1.29, "optB88-vdW": 1.23, "RPBE": 1.21}}, "reaction_energy_eV": {"covered": {"rev-vdW-DF2": 0.63, "r²SCAN+rVV10": 0.56, "optB88-vdW": 0.69, "RPBE": 0.82, "range": "0.26 eV, 39% of their mean size (0.13 eV without RPBE)", "signs": "agree"}, "clean": {"rev-vdW-DF2": -0.35, "r²SCAN+rVV10": -0.43, "optB88-vdW": -0.32, "RPBE": -0.24}}, "rise_of_the_top_from_the_clean_face_eV": {"rev-vdW-DF2": 0.58, "r²SCAN+rVV10": 0.54, "optB88-vdW": 0.6, "RPBE": 0.79, "range": "0.25 eV, 40% of their mean size (0.06 eV without RPBE)", "signs": "agree"}, "rates": {"about": "By transition-state theory, at kT/h over the highest in free energy of the top and the two sides, with no tunnelling, diffusion or count of equivalent paths. Where two fragments meet, a constant is per site, and is to be multiplied by both coverages. The adsorbate's atoms vibrate harmonically on a rigid slab, with imaginary modes and those under 50 cm⁻¹ raised to that, which understates the entropy of what is loosely bound. They leave out the layer's own vibrations and the entropy of its arrangements.", "°C": [200, 300, 400], "forward": {"rev-vdW-DF2_zero_point_change_to_the_top_eV": -0.23, "rev-vdW-DF2_prefactor_over_the_top_at_300_°C_per_s": "4.4e+12", "log10_rate_constant_per_s": {"rev-vdW-DF2": [-2.6, 0.1, 2.0], "r²SCAN+rVV10": [-2.9, -0.1, 1.8], "optB88-vdW": [-3.6, -0.7, 1.3], "RPBE": [-4.5, -1.5, 0.7], "range": [1.9, 1.6, 1.3], "range_without_RPBE": [1.0, 0.8, 0.7]}}, "backward": {"rev-vdW-DF2_zero_point_change_to_the_top_eV": -0.09, "rev-vdW-DF2_prefactor_over_the_top_at_300_°C_per_s": "1.5e+13", "log10_rate_constant_per_s": {"rev-vdW-DF2": [3.1, 4.9, 6.2], "r²SCAN+rVV10": [2.1, 4.1, 5.5], "optB88-vdW": [2.7, 4.6, 6.0], "RPBE": [3.2, 5.0, 6.3], "range": [1.1, 0.9, 0.8], "range_without_RPBE": [1.0, 0.8, 0.7]}}, "from_the_gas": {"about": "Of an ideal gas that is trapped at every collision, and then either leaves or takes this step, on 15 sites a nm². It assumes a free way to where the path begins, which may be a ready hole in the layer, so the real chance may be orders of magnitude lower.", "collisions_per_site_and_s_at_10_Pa": [20000.0, 18000.0, 16000.0], "log10_chance_per_collision_if_the_way_in_is_free": {"rev-vdW-DF2": [-4.7, -4.4, -4.1], "r²SCAN+rVV10": [-3.0, -3.0, -2.9], "optB88-vdW": [-5.4, -5.0, -4.6], "RPBE": [-13.4, -11.5, -10.2], "range": [10.4, 8.5, 7.3], "range_without_RPBE": [2.4, 2.0, 1.7]}}}, "in_rev-vdW-DF2": {"apart": {"NH3*": "N to 1 Rh", "H*": "H to 2 Rh", "NH2*": "N to 2 Rh"}, "along_the_path": {"before": {"eV_against_the_top_on_the_structures_mesh": -1.35, "parting_N1–H4_Å": 1.03, "bonded": "N to 1 Rh"}, "top": {"eV_against_the_top_on_the_structures_mesh": 0.0, "parting_N1–H4_Å": 1.43, "bonded": "N to 2 Rh; H to 2 Rh"}, "after": {"eV_against_the_top_on_the_structures_mesh": -0.82, "parting_N1–H4_Å": 3.0, "bonded": "N to 2 Rh; H to 3 Rh"}}, "at_the_top": {"bonds_to_the_slab_Å": {"N1–Rh(s)": [2.12, 2.21], "H4–Rh(s)": [1.9, 1.92]}, "own_bonds_Å": {"N1–H2": 1.03, "N1–H3": 1.03}, "bader_charge_e": -0.02, "bader_charges_e": {"N1": -0.97, "H2": 0.4, "H3": 0.4, "H4": 0.14}, "work_function_eV": {"the_layer_alone": 5.68, "with_it": 5.45}, "wavenumbers_cm-1": "1183i 167 267 340 433 651 755 1003 1152 1464 3285 3390", "to_the_nearest_spectators_Å": ["H3–Cl(l) 2.79", "H2–Cl(l) 2.80", "H3–Cl(l) 3.24"], "structure_Å": "N1 0.00 0.00 0.78; H2 0.73 -0.44 1.35; H3 -0.53 0.68 1.33; H4 0.92 0.92 0.19; Rh(s) 0.13 0.21 -1.41; Rh(s) -1.27 -1.51 0.01; Rh(s) 2.58 1.05 -0.72; Cl(l) -0.66 3.47 1.24; Cl(l) 3.50 -0.02 1.25; Cl(l) -3.64 1.42 1.83"}}, "doubts": ["The barrier to getting through the layer from the gas has no estimate here, and may be what limits this step."], "run_times": ["a search for a fragment's layers with the learned potential PET-MAD (90 atoms): 3,252 s on 16 vCPUs (AMD EPYC).", "anneals by molecular dynamics, and relaxations with a learned potential, and not DFT (78 atoms): 102 s on one shared H100.", "relaxations with a learned potential, and not DFT (78 atoms): 1 s on one shared H100.", "rev-vdW-DF2 relaxation of a slab in our DFT code, 5 runs (78 atoms): 85 to 139 s each on 16 vCPUs (AMD EPYC, Intel Xeon).", "rev-vdW-DF2 single point on a slab in our DFT code, with a search for lower electronic states, 3 runs (78 to 82 atoms): 26 to 336 s each on 16 vCPUs (AMD EPYC).", "a search for a fragment's poses with the learned potential PET-MAD (76 atoms): 84 s on 16 vCPUs (Intel Xeon).", "a search for a step's saddles with the learned potential PET-MAD, 2 runs (76 to 82 atoms): 736 to 1,658 s each on 16 vCPUs (AMD EPYC).", "a search for a fragment's poses among spectators with the learned potential PET-MAD (82 atoms): 254 s on 16 vCPUs (AMD EPYC).", "rev-vdW-DF2 search for a saddle and its ends in our DFT code, with the learned potential PET-MAD choosing the steps (82 atoms): 880 s on 16 vCPUs (AMD EPYC).", "r²SCAN+rVV10 single point on a slab in our DFT code, with a search for lower electronic states, 2 runs (78 to 82 atoms): 249 to 354 s each on 16 vCPUs (AMD EPYC, Intel Xeon).", "optB88-vdW single point on a slab in our DFT code, with a search for lower electronic states, 2 runs (78 to 82 atoms): 74 to 100 s each on 16 vCPUs (AMD EPYC, Intel Xeon).", "RPBE single point on a slab in our DFT code, with a search for lower electronic states, 2 runs (78 to 82 atoms): 39 to 60 s each on 16 vCPUs (AMD EPYC).", "rev-vdW-DF2 force constants of an adsorbate by finite differences in our DFT code (82 atoms): 942 s on 16 vCPUs (Intel Xeon)."]}